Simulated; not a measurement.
{"formula": "C24H10N2Na2O18Zn4", "space_group": "C2/m", "property": "spin–orbit splittings at the band edges", "method": {"name": "r²SCAN with spin–orbit coupling", "program": "dft", "known_error": "In our tests on 11 semiconductors with no atom heavier than tellurium, r²SCAN's split-off energies were typically 5% under the measured ones (in Carrier and Wei, arXiv:cond-mat/0403409), while its gaps are usually too narrow, and its spin splittings have had only one test against measurement (Sakano et al., arXiv:1205.3005)."}, "notes": ["The bands, and so the gap, were made self-consistent with spin–orbit coupling, with no atom moved.", "The crystal has an inversion, which with time reversal keeps every level twofold, so no band's spins are split.", "Coordinates of k are in the reciprocal axes of the conventional cell.", "The remaining notes are on the crystal's structure and ground state.", "The gap in r²SCAN+rVV10 is typically 20 to 30% too narrow, by our tests."], "values": {"r²SCAN_gap_without_the_coupling_eV": 3.35, "r²SCAN_gap_with_the_coupling_eV": 3.35, "valence_top_at": "zone-boundary point k = (0, 1, 0)", "conduction_bottom_at": "near k = (0.47, 0, 0.06)", "valence_spin_splitting_meV": 0, "valence_spin_splitting_coefficient_α_eV_Å": 0, "conduction_spin_splitting_meV": 0, "conduction_spin_splitting_coefficient_α_eV_Å": 0}, "structure": {"cell": {"a": 10.172, "b": 17.894, "c": 7.461, "beta": 107.74}, "sites": [["Na", "4g", 0, 0.2477, 0], ["Zn", "8j", 0.1621, 0.276, 0.649], ["C", "4i", 0.298, 0, 0.0329], ["C", "4i", 0.3312, 0, 0.6782], ["C", "8j", 0.0176, 0.0388, 0.3555], ["C", "8j", 0.1794, 0.4322, 0.2357], ["C", "8j", 0.1881, 0.3615, 0.3423], ["C", "8j", 0.1965, 0.4324, 0.0563], ["C", "8j", 0.2217, 0.3636, 0.9562], ["O", "4h", 0, 0.2277, 0.5], ["O", "8j", 0.1143, 0.3306, 0.8498], ["O", "8j", 0.1579, 0.1529, 0.0315], ["O", "8j", 0.1929, 0.3652, 0.5126], ["O", "8j", 0.1954, 0.3007, 0.2569], ["N", "4h", 0, 0.0769, 0.5], ["H", "4h", 0, 0.1724, 0.5], ["H", "4i", 0.2829, 0, 0.1709], ["H", "4i", 0.3423, 0, 0.5386], ["H", "8j", 0.0311, 0.071, 0.2388]], "relaxed_in": "r²SCAN+rVV10", "starting_structure": "a measured one from the Crystallography Open Database"}, "ground_state": {"method": "r²SCAN+rVV10", "program": "dft", "energy_above_hull_meV_per_atom": 176, "magnetic_order": "none"}, "notes_on_the_results": {"notes": ["Without the coupling, neither edge is a threefold level that lies clear of the other bands, so no split-off energy is given."]}, "run_times": {"this_property": ["r²SCAN single point, 2 runs (60 atoms): 13 s (20 k-points) and 25 s (75 k-points) on 16 vCPUs (AMD EPYC).", "r²SCAN single point with band energies, 3 runs (60 atoms, 20 k-points): from 12 s (bands at 10 k-points) to 25 s (bands at 48 k-points) on 16 vCPUs (AMD EPYC), summing to 53 s.", "r²SCAN+SOC single point with band energies (60 atoms, 20 k-points, with a search for the band edges over many further k-points): 39 s on 16 vCPUs (AMD EPYC).", "Together these used 35 vCPU-minutes."]}}